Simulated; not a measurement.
{"formula": "Pt(NH3)2(NO2)2", "space_group": "C2/m", "property": "electric field gradients and quadrupole couplings", "method": {"name": "r²SCAN+rVV10", "program": "dft", "known_error": "In our tests on 74 crystals, 83 quadrupole couplings of various elements lay typically 10% from the measured ones, and within 25% four times in five, though small ones can be far off."}, "notes": ["The gradients are for atoms at rest. Vzz is the tensor's principal value of largest size. A coupling is the size of eQVzz/h, for the isotope's tabulated quadrupole moment Q (Stone, IAEA, INDC(NDS)-0833, 2021). A site's number counts its element's sites in the structure's order.", "Spin–orbit coupling is left out, which can move the gradients at and beside Pt. In our tests it moved some heavy elements' by next to nothing, and Bi's in Bi₂Se₃ by over half.", "Our tests had no ²H, and no ¹⁴N in a molecule. Where water or a CH₃, NH₃ or NH₄ group turns, a measured coupling is an average, and can be far smaller.", "The remaining notes are on the crystal's structure and ground state.", "In a crystal of molecules, the gap in r²SCAN+rVV10 was typically 35 to 45% narrower than by G₀W₀ in our tests.", "With spin–orbit coupling a gap in r²SCAN+rVV10 is usually too narrow, so it needn't be nearer the real one than the gap without."], "structure": {"cell": {"a": 7.4, "b": 8.929, "c": 4.288, "beta": 96.98}, "sites": [["Pt", "2a", 0, 0, 0], ["O", "8j", 0.0987, 0.2949, 0.2039], ["N", "4g", 0, 0.2247, 0], ["N", "4i", 0.2493, 0, 0.2644], ["H", "4i", 0.3504, 0, 0.1223], ["H", "8j", 0.2333, 0.4072, 0.597]], "relaxed_in": "r²SCAN+rVV10", "starting_structure": "a calculated one from the Materials Project"}, "values": {"sites": {"Pt": {"Vzz_1e21_V_per_m2": null}, "O": {"Vzz_1e21_V_per_m2": -20.6, "asymmetry": 0.67, "isotope": "17O", "quadrupole_coupling_size_MHz": 12.7, "highest_NQR_line_MHz": 3.56}, "N1": {"Vzz_1e21_V_per_m2": -6.63, "asymmetry": 0.21, "Vzz_axis": "along b", "isotope": "14N", "quadrupole_coupling_size_MHz": 3.28, "highest_NQR_line_MHz": 2.63}, "N2": {"Vzz_1e21_V_per_m2": -2.11, "asymmetry": 0.14, "Vzz_axis": "at 67° to the line to its nearest atom, an H", "isotope": "14N", "quadrupole_coupling_size_MHz": 1.04, "highest_NQR_line_MHz": 0.818}, "H1": {"Vzz_1e21_V_per_m2": 3.34, "asymmetry": 0.04, "isotope": "2H", "quadrupole_coupling_size_MHz": 0.231, "highest_NQR_line_MHz": 0.175}, "H2": {"Vzz_1e21_V_per_m2": 3.34, "asymmetry": 0.05, "isotope": "2H", "quadrupole_coupling_size_MHz": 0.231, "highest_NQR_line_MHz": 0.176}}}, "ground_state": {"method": "r²SCAN+rVV10", "program": "dft", "energy_above_hull_meV_per_atom": 278, "magnetic_order": "none"}, "notes_on_the_results": {"notes": ["In 10²¹ V/m², Vzz comes out as +34.8 (asymmetry 0.62) at Pt. That isn't given as a value, since it's what is left of large parts that cancel, on which our codes have disagreed.", "By Löwdin's projections, N1's p orbital along the axis of Vzz holds 1.30 electrons, and the two across it 1.01 each on average; N2's p orbital along the axis of Vzz holds 1.55 electrons, and the two across it 1.37 each on average. These counts move charge from anions to cations, so they compare only between sites with like neighbours, and to about 0.03 electron. In our tests such counts followed large changes of a gradient, but not always those of about 10%.", "The remaining notes are on the crystal's structure and ground state.", "The crystal's relaxation began in space group C2 with 15 atoms in the primitive cell, and ended within 0.03 Å of the higher symmetry of space group C2/m."]}, "run_times": {"this_property": ["r²SCAN+rVV10 single point with electric field gradients (15 atoms, 288 k-points): 5 s on 16 vCPUs (AMD EPYC).", "r²SCAN+rVV10 single point (15 atoms, 288 k-points): 15 s on 16 vCPUs (Intel Xeon).", "Together these used 5.3 vCPU-minutes."]}}